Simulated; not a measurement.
{"formula": "Fe2SnBr6Cl2", "space_group": "P-3", "property": "Mössbauer parameters", "of": {"nucleus": "119Sn"}, "method": {"name": "r²SCAN+rVV10", "program": "dft", "known_error": "In our tests its isomer shifts missed 27 measured ones by 0.12 mm/s on average, and its splittings were typically a quarter off, and too large for tin(II)."}, "notes": ["The parameters are for atoms at rest. Velocities are for the γ ray of 23.87 keV. They are calculated without the U, on the structure and in the magnetic order that r²SCAN+U+rVV10 gave. The splitting has the sign of eQVzz, for the excited level's tabulated quadrupole moment Q of −132 mb (Stone, IAEA, INDC(NDS)-0833, 2021).", "The hyperfine field rests on the calculated magnetic order, leaves out its orbital and dipolar parts, and isn't given as a value. At Sb in Pd₂MnSb it was 15% too large (Phys. Rev. C 13, OSTI 7362589).", "The isomer shift is against CaSnO₃ or SnO₂, from the density at the nucleus by a straight line that is fitted to the measured shifts of 27 sites. How well it ranks similar crystals hasn't been tested.", "Spin–orbit coupling is left out, which can move the gradients at and beside Sn. In our tests it moved some heavy elements' by next to nothing, and Bi's in Bi₂Se₃ by over half.", "The gradients are those of the magnetic state, whose order, uneven filling of the orbitals or slight distortion can give a site a gradient or an asymmetry that the structure's symmetry forbids.", "The remaining notes are on the crystal's structure and ground state.", "In our tests on five chlorides and bromides, the gap in r²SCAN with a U was up to 1.5 eV too narrow.", "r²SCAN+U+rVV10 can choose the wrong magnetic order, or give one to a crystal that really has none."], "values": {"sites": {"Sn": {"isomer_shift_mm_per_s": 4.01, "quadrupole_splitting_mm_per_s": 0.05, "Vzz_1e21_V_per_m2": -0.57, "asymmetry": 0, "Vzz_axis": "along c", "contact_hyperfine_field_T": null}}}, "structure": {"cell": {"a": 6.802, "c": 9.441}, "sites": [["Fe", "2d", "1/3", "2/3", 0.2691], ["Sn", "1a", 0, 0, 0], ["Br", "6g", -0.0061, 0.3485, 0.1821], ["Cl", "2d", "1/3", "2/3", 0.4959]], "relaxed_in": "r²SCAN+U+rVV10 (U = 2.5 eV on Fe)", "starting_structure": "a calculated one from the Alexandria database"}, "ground_state": {"method": "r²SCAN+U+rVV10", "program": "dft", "energy_above_hull_meV_per_atom": 173, "magnetic_order": "antiferromagnetic"}, "notes_on_the_results": {"notes": ["At Sn the calculation gives a contact hyperfine field of zero.", "By Löwdin's projections, Sn's valence shell holds 1.91 s and 1.45 p electrons, of which the p orbital along the axis of Vzz holds 0.49 electrons, and the two across it 0.48 each on average. These counts move charge from anions to cations, so they compare only between sites with like neighbours, and to about 0.03 electron. In our tests an imbalance of under 0.2 electron followed the gradient poorly. In a few test crystals an s electron was worth about +3.6 mm/s of shift, and a p electron −0.4."]}, "run_times": {"this_property": ["r²SCAN+rVV10 single point (11 atoms, 24 k-points, spin-polarised): 27 s on 4 vCPUs (Intel Xeon).", "r²SCAN+rVV10 single point (11 atoms, 150 k-points, spin-polarised): 27 s on 16 vCPUs (Intel Xeon).", "r²SCAN+rVV10 single point with electric field gradients (11 atoms, 150 k-points, spin-polarised): 38 s on 16 vCPUs (Intel Xeon).", "r²SCAN+rVV10 single point (11 atoms, 150 k-points, spin-polarised): 1.8 min on 16 vCPUs (Intel Xeon).", "Together these used 47 vCPU-minutes."]}}